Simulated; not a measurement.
{"material": "amorphous SiO₂/largely crystalline HfO₂ with an oxide layer of 50% B and 50% Sr", "family": "dipole layers between amorphous silica and largely crystalline hafnia", "design": {"dopant": "B", "codopant": "Sr", "share": 50}, "added_cations_1e14_per_cm2": {"B": 3.63, "Sr": 3.63}, "method": "Learned potentials made this structure. NEP89 quenched the two films, and PET-MAD relaxed them, and then, with every mass set to 25 u, melted the middle of the stack at 5000 K, held it at 3200 K for 4.5 ps, cooled it to 1400 K in 9 ps and then to 100 K, and relaxed it. r²SCAN at 500 eV (PAW, Γ point, dipole correction) then relaxed it for up to 12 steps, towards 0.12 eV/Å. Atoms tagged 0 stayed where the potentials put them, and those tagged 2 moved as one body. The undoped stacks' and crystalline oxides' values were calculated beforehand in the DFT code, with the same PAW files. A threshold shift is the vacuum step of a blank, which is the same stack with a layer of HfO₂, less this stack's.", "check_against_measurements": "This method missed its check: for six elements, differences between mean shifts were 0.32 V off, where 0.25 was allowed and predicting no change gives 0.44. That supports a large change's direction, and not its size. The other quantities are unchecked. No measured shift was compared for B. Measured with Sr alone, in other stacks: the most negative of five caps of unknown dose (Kirsch et al., Applied Physics Letters, 2008), whose shifts were 0.25 to 0.6 V in size (Sivasubramani et al., VLSI Symposium 2007).", "limits": "There is no silicon channel, gate metal or fixed charge, and the layer was put at the interface by hand. The potentials have no explicit long-range electrostatics. PET-MAD's energies favour large dipoles more than r²SCAN's do, so it probably exaggerates differences between layers. The slab's free faces can set its gap. The melt's height is fixed by an assumed volume for each oxide, which the added thickness mostly repeats.", "note": "This is one small glass. Its step scatters from glass to glass by 0.6 to 1.2 V, depending on the layer, so only the mean of many is a prediction. A state's shares are as the DFT code divides it among the atoms, and another division would give other shares.", "zero_of_the_shifts": "The blank only adds HfO₂ to HfO₂, which should shift nothing, yet its vacuum step lies 0.26 ± 0.05 V from that of the stack with no layer, for an unknown cause. So the zero of these shifts is unsure by about that much, and those from the blank were mostly more negative than the measured ones.", "threshold_shift_of_all_cells_V": {"mean": -0.779, "standard_error": 0.09, "cells": 127, "mean_from_the_stack_with_no_layer": -0.516}, "r2SCAN": {"vacuum_step_hafnia_less_silica_eV": -0.465, "slab_gap_eV": 4.142, "highest_filled_state_shares": {"Si": 0.0, "O": 0.94, "Hf": 0.04, "Sr": 0.01, "B": 0.01}, "lowest_empty_state_shares": {"Si": 0.22, "O": 0.68, "Hf": 0.04, "Sr": 0.03, "B": 0.02}, "threshold_shift_V": -1.078, "largest_force_left_eV_per_angstrom": 1.151, "dopants": {"B": {"effective_coordination_number": 2.63, "oxygen_bond_angstrom": 1.346, "share_of_its_oxygens_on_Si": 0.09, "share_of_its_oxygens_on_Hf": 0.55}, "Sr": {"effective_coordination_number": 5.37, "oxygen_bond_angstrom": 2.561, "share_of_its_oxygens_on_Si": 0.16, "share_of_its_oxygens_on_Hf": 0.68}}, "Si_O_Si_bridges": 47, "oxygens_on_one_Si": 2, "O_O_bonds": 0}, "structure_from_the_learned_potentials": {"cell_angstrom": [10.5, 10.5, 29.0], "elements": "Si O Si Si Si O O O O Si O O Si O O O O O Si O O Si O O Si Si O Si O Si O O O O Si O O Si O Si O O O Si Si O Si Si Si O Si O O O Si O O O O O O O O Si O O O O O Si O O Hf O Hf O O O O O O Hf O O O Hf Hf O Hf O O Hf Hf Hf O O Hf O Hf O O Hf Hf Hf O Hf O O O Hf O O Hf Hf Hf O O O O O O Hf O O Hf O O O O O O O O O O Hf O O Hf Hf O O O O Sr O O O O O O O O Sr O B O B B B Sr Sr", "tags": "000010011100010000011100110110011101101110000110110000111001101111001000221212122212212122222111211121122122221122122121122111222221111112111111111111111111111111", "positions_angstrom": [[8.664, 9.329, 6.353], [10.185, 8.838, 6.292], [7.684, 6.596, 6.206], [7.259, 2.282, 8.632], [7.855, 9.571, 12.91], [2.057, 10.131, 6.274], [5.978, 1.662, 7.839], [2.282, 6.018, 11.558], [4.39, 7.56, 12.066], [2.787, 2.381, 9.189], [9.453, 3.037, 5.36], [3.985, 9.291, 7.75], [4.941, 5.082, 6.38], [10.102, 10.456, 9.598], [10.035, 4.465, 7.609], [1.264, 8.725, 8.338], [8.048, 9.364, 7.873], [1.68, 3.224, 8.406], [7.469, 8.053, 8.673], [1.412, 9.238, 13.612], [3.503, 7.386, 9.614], [2.084, 10.172, 12.495], [6.226, 5.941, 5.863], [8.746, 0.332, 5.743], [5.194, 4.379, 9.328], [3.73, 6.523, 10.977], [8.416, 2.32, 7.517], [9.157, 0.854, 10.581], [4.169, 3.147, 9.405], [5.539, 1.998, 6.293], [4.389, 0.881, 6.022], [9.962, 6.105, 11.986], [0.013, 8.025, 10.533], [7.837, 1.405, 9.846], [3.386, 0.126, 7.064], [2.211, 2.129, 10.672], [0.448, 4.927, 10.007], [2.026, 5.938, 6.227], [8.626, 0.033, 11.849], [4.828, 9.151, 11.899], [6.695, 3.709, 9.268], [6.88, 1.986, 5.37], [7.811, 8.13, 5.605], [4.512, 8.522, 9.051], [0.859, 4.606, 8.523], [10.074, 2.072, 11.138], [1.042, 2.341, 11.756], [1.22, 8.806, 6.717], [0.814, 5.288, 11.52], [4.8, 5.336, 10.61], [9.922, 4.499, 5.98], [8.8, 5.603, 5.584], [1.813, 5.718, 7.828], [5.887, 7.891, 8.532], [9.226, 7.472, 11.328], [1.002, 3.873, 12.344], [6.268, 9.393, 12.565], [4.932, 5.23, 7.983], [3.539, 5.602, 5.761], [1.759, 9.791, 10.928], [1.432, 1.177, 12.861], [0.9, 5.006, 5.463], [4.87, 9.496, 10.31], [0.705, 9.265, 9.784], [8.018, 7.73, 10.2], [8.604, 8.134, 12.665], [4.967, 3.49, 6.069], [1.839, 7.519, 5.974], [10.497, 8.094, 15.129], [8.409, 1.913, 5.946], [7.998, 6.759, 7.821], [3.024, 1.074, 8.307], [6.192, 5.284, 22.115], [7.304, 3.534, 21.824], [4.486, 0.275, 19.467], [10.025, 0.032, 21.627], [7.45, 5.294, 15.992], [7.634, 1.785, 23.638], [8.599, 8.743, 19.719], [4.825, 1.782, 23.59], [10.024, 3.527, 21.622], [3.528, 0.031, 23.213], [3.068, 9.773, 18.678], [2.056, 0.031, 21.821], [7.305, 0.036, 21.825], [1.551, 8.825, 17.955], [0.94, 1.781, 22.103], [5.972, 5.304, 19.996], [0.942, 8.782, 22.106], [2.384, 8.782, 23.636], [2.383, 1.784, 23.629], [8.78, 3.532, 23.211], [0.942, 5.28, 22.104], [9.997, 3.425, 19.523], [7.934, 10.457, 17.951], [3.034, 3.531, 17.842], [6.193, 8.786, 22.113], [8.306, 6.974, 17.929], [9.722, 6.992, 19.534], [0.187, 10.293, 17.749], [4.776, 0.034, 21.63], [4.593, 6.89, 19.542], [1.992, 5.463, 18.186], [8.779, 0.034, 23.213], [7.636, 5.283, 23.64], [6.509, 0.218, 15.752], [10.078, 1.782, 23.583], [4.826, 5.283, 23.589], [2.054, 7.032, 21.822], [6.19, 1.785, 22.114], [5.474, 0.753, 17.709], [2.181, 5.603, 16.237], [3.528, 7.031, 23.214], [3.526, 3.532, 23.213], [9.71, 0.018, 19.481], [10.023, 7.03, 21.623], [4.826, 8.781, 23.586], [5.755, 6.738, 17.922], [2.383, 5.281, 23.635], [5.861, 3.596, 17.988], [5.969, 1.864, 20.018], [8.782, 7.032, 23.214], [7.636, 8.788, 23.64], [0.562, 1.747, 20.007], [4.432, 3.466, 19.522], [3.428, 5.227, 19.705], [4.775, 7.032, 21.63], [10.078, 5.28, 23.579], [4.775, 3.532, 21.631], [2.055, 3.533, 21.818], [10.078, 8.777, 23.582], [8.506, 3.546, 17.702], [0.656, 8.748, 19.914], [5.707, 8.779, 19.756], [3.077, 7.262, 18.26], [7.093, 8.584, 18.186], [0.675, 5.269, 19.964], [7.304, 7.035, 21.83], [7.113, 1.878, 18.33], [7.192, 5.232, 18.29], [5.108, 0.984, 14.823], [6.177, 8.853, 16.387], [8.658, 5.155, 19.671], [0.48, 6.942, 17.945], [4.04, 2.862, 15.664], [5.169, 5.122, 14.956], [7.998, 10.198, 14.377], [8.641, 1.818, 19.628], [3.698, 10.079, 12.602], [3.406, 1.841, 19.809], [9.563, 3.239, 15.513], [2.112, 8.869, 15.903], [0.723, 3.656, 17.874], [10.421, 0.833, 15.469], [1.827, 2.063, 16.385], [1.829, 2.948, 17.365], [7.62, 1.993, 16.215], [6.332, 5.202, 15.418], [1.159, 8.661, 14.905], [8.6, 2.995, 16.361], [4.067, 7.308, 15.947], [10.196, 5.826, 15.724]]}, "structure_after_r2SCAN": {"cell_angstrom": [10.5, 10.5, 29.0], "elements": "Si O Si Si Si O O O O Si O O Si O O O O O Si O O Si O O Si Si O Si O Si O O O O Si O O Si O Si O O O Si Si O Si Si Si O Si O O O Si O O O O O O O O Si O O O O O Si O O Hf O Hf O O O O O O Hf O O O Hf Hf O Hf O O Hf Hf Hf O O Hf O Hf O O Hf Hf Hf O Hf O O O Hf O O Hf Hf Hf O O O O O O Hf O O Hf O O O O O O O O O O Hf O O Hf Hf O O O O Sr O O O O O O O O Sr O B O B B B Sr Sr", "tags": "000010011100010000011100110110011101101110000110110000111001101111001000221212122212212122222111211121122122221122122121122111222221111112111111111111111111111111", "positions_angstrom": [[8.664, 9.329, 6.353], [10.185, 8.838, 6.292], [7.684, 6.596, 6.206], [7.259, 2.282, 8.632], [7.887, 9.51, 12.841], [2.057, 10.131, 6.274], [5.978, 1.662, 7.839], [2.288, 6.002, 11.548], [4.395, 7.55, 12.059], [2.789, 2.388, 9.187], [9.453, 3.037, 5.36], [3.985, 9.291, 7.75], [4.941, 5.082, 6.38], [10.108, 10.479, 9.529], [10.035, 4.465, 7.609], [1.264, 8.725, 8.338], [8.048, 9.364, 7.873], [1.68, 3.224, 8.406], [7.469, 8.053, 8.673], [1.326, 9.231, 13.469], [3.504, 7.384, 9.61], [2.076, 10.162, 12.402], [6.226, 5.941, 5.863], [8.746, 0.332, 5.743], [5.197, 4.377, 9.327], [3.729, 6.515, 10.973], [8.416, 2.32, 7.517], [9.165, 0.846, 10.542], [4.179, 3.14, 9.383], [5.539, 1.998, 6.293], [4.389, 0.881, 6.022], [9.886, 6.032, 11.852], [0.013, 8.052, 10.542], [7.833, 1.407, 9.839], [3.386, 0.126, 7.064], [2.213, 2.186, 10.676], [0.511, 4.879, 10.019], [2.026, 5.938, 6.227], [8.648, -0.058, 11.749], [4.835, 9.142, 11.888], [6.7, 3.713, 9.255], [6.88, 1.986, 5.37], [7.811, 8.13, 5.605], [4.512, 8.522, 9.051], [0.859, 4.606, 8.523], [10.066, 2.068, 11.115], [1.025, 2.356, 11.747], [1.22, 8.806, 6.717], [0.806, 5.295, 11.535], [4.806, 5.332, 10.605], [9.922, 4.499, 5.98], [8.8, 5.603, 5.584], [1.813, 5.718, 7.828], [5.887, 7.891, 8.532], [9.226, 7.435, 11.292], [0.967, 3.876, 12.382], [6.281, 9.371, 12.542], [4.932, 5.23, 7.983], [3.539, 5.602, 5.761], [1.787, 9.835, 10.825], [1.428, 1.155, 12.797], [0.9, 5.006, 5.463], [4.877, 9.495, 10.3], [0.689, 9.279, 9.759], [8.022, 7.719, 10.174], [8.584, 8.056, 12.629], [4.967, 3.49, 6.069], [1.839, 7.519, 5.974], [11.175, 7.01, 14.146], [8.409, 1.913, 5.946], [7.998, 6.759, 7.821], [3.024, 1.074, 8.307], [6.382, 4.979, 21.782], [7.494, 3.229, 21.492], [4.644, -0.047, 19.158], [10.215, -0.273, 21.294], [7.743, 5.004, 15.636], [7.824, 1.48, 23.306], [8.789, 8.453, 19.386], [5.015, 1.477, 23.258], [10.214, 3.222, 21.29], [3.718, -0.274, 22.881], [3.276, 9.526, 18.202], [2.246, -0.274, 21.489], [7.495, -0.269, 21.492], [1.731, 8.512, 17.656], [1.13, 1.476, 21.771], [6.203, 5.04, 19.664], [1.132, 8.476, 21.774], [2.574, 8.478, 23.304], [2.573, 1.479, 23.297], [8.97, 3.227, 22.879], [1.132, 4.975, 21.772], [10.193, 3.13, 19.184], [8.111, 10.21, 17.666], [3.141, 3.131, 17.681], [6.383, 8.481, 21.78], [8.474, 6.708, 17.619], [9.916, 6.69, 19.178], [0.34, 9.949, 17.417], [4.966, -0.271, 21.298], [4.824, 6.58, 19.215], [2.23, 5.168, 17.931], [8.969, -0.271, 22.881], [7.826, 4.978, 23.308], [6.468, 0.048, 15.514], [10.268, 1.478, 23.25], [5.016, 4.978, 23.257], [2.244, 6.726, 21.49], [6.38, 1.48, 21.781], [5.634, 0.478, 17.436], [2.661, 5.112, 15.995], [3.718, 6.726, 22.882], [3.716, 3.226, 22.881], [9.864, -0.263, 19.146], [10.213, 6.726, 21.29], [5.016, 8.476, 23.254], [5.938, 6.433, 17.557], [2.573, 4.976, 23.303], [5.998, 3.335, 17.684], [6.135, 1.568, 19.699], [8.972, 6.727, 22.882], [7.826, 8.483, 23.308], [0.751, 1.456, 19.633], [4.587, 3.124, 19.237], [3.649, 4.93, 19.411], [4.965, 6.727, 21.297], [10.268, 4.975, 23.247], [4.965, 3.227, 21.298], [2.245, 3.228, 21.486], [10.268, 8.472, 23.25], [8.672, 3.216, 17.342], [0.858, 8.42, 19.566], [5.879, 8.479, 19.414], [3.263, 6.984, 17.994], [7.272, 8.318, 17.844], [0.881, 4.96, 19.635], [7.494, 6.73, 21.497], [7.283, 1.613, 18.046], [7.385, 4.946, 17.94], [5.105, 0.857, 14.58], [6.287, 8.616, 16.081], [8.866, 4.851, 19.302], [0.68, 6.588, 17.563], [4.223, 2.883, 15.443], [5.504, 5.062, 14.499], [8.121, 10.104, 14.29], [8.816, 1.552, 19.329], [3.678, 10.045, 12.562], [3.586, 1.494, 19.595], [9.626, 2.735, 15.138], [2.086, 8.418, 15.572], [0.852, 3.439, 17.462], [10.687, 0.511, 15.198], [2.007, 1.862, 16.009], [1.974, 2.678, 17.044], [7.532, 1.815, 15.906], [6.652, 5.046, 15.005], [1.376, 8.101, 14.407], [8.646, 2.641, 16.009], [4.261, 7.037, 15.647], [10.657, 5.047, 15.344]]}, "run_times": ["melt and quench of 2 cells with the learned potential PET-MAD, 64 runs (162 atoms): 2,868 to 6,389 s each on 4 vCPUs (AMD EPYC).", "r²SCAN relaxation, 128 runs (162 atoms): 114 to 1,656 s each on 16 vCPUs (AMD EPYC, Intel Xeon).", "HSE06 single point, 4 runs (162 atoms): 556 to 766 s each on 16 vCPUs (AMD EPYC, Intel Xeon)."]}